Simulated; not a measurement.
{"material": "amorphous SiO₂/largely crystalline HfO₂ with an oxide layer of 50% La and 50% Sc", "family": "dipole layers between amorphous silica and largely crystalline hafnia", "design": {"dopant": "La", "codopant": "Sc", "share": 50}, "added_cations_1e14_per_cm2": {"La": 3.63, "Sc": 3.63}, "method": "Learned potentials made this structure. NEP89 quenched the two films, and PET-MAD relaxed them, and then, with every mass set to 25 u, melted the middle of the stack at 5000 K, held it at 3200 K for 4.5 ps, cooled it to 1400 K in 9 ps and then to 100 K, and relaxed it. r²SCAN at 500 eV (PAW, Γ point, dipole correction) then relaxed it for up to 12 steps, towards 0.12 eV/Å. Atoms tagged 0 stayed where the potentials put them, and those tagged 2 moved as one body. The undoped stacks' and crystalline oxides' values were calculated beforehand in the DFT code, with the same PAW files. A threshold shift is the vacuum step of a blank, which is the same stack with a layer of HfO₂, less this stack's.", "check_against_measurements": "This method missed its check: for six elements, differences between mean shifts were 0.32 V off, where 0.25 was allowed and predicting no change gives 0.44. That supports a large change's direction, and not its size. The other quantities are unchecked. Measured with Sc alone, in other stacks: −0.05 V for a whole film of its oxide, with fixed charge taken out (Adachi et al., ECS Transactions 11(4), 157, 2007).", "limits": "There is no silicon channel, gate metal or fixed charge, and the layer was put at the interface by hand. The potentials have no explicit long-range electrostatics. PET-MAD's energies favour large dipoles more than r²SCAN's do, so it probably exaggerates differences between layers. The slab's free faces can set its gap. The melt's height is fixed by an assumed volume for each oxide, which the added thickness mostly repeats.", "note": "This is one small glass. Its step scatters from glass to glass by 0.6 to 1.2 V, depending on the layer, so only the mean of many is a prediction. A state's shares are as the DFT code divides it among the atoms, and another division would give other shares.", "zero_of_the_shifts": "The blank only adds HfO₂ to HfO₂, which should shift nothing, yet its vacuum step lies 0.26 ± 0.05 V from that of the stack with no layer, for an unknown cause. So the zero of these shifts is unsure by about that much, and those from the blank were mostly more negative than the measured ones.", "threshold_shift_of_all_cells_V": {"mean": -0.437, "standard_error": 0.065, "cells": 128, "mean_from_the_stack_with_no_layer": -0.172}, "r2SCAN": {"vacuum_step_hafnia_less_silica_eV": -2.065, "slab_gap_eV": 3.347, "highest_filled_state_shares": {"O": 0.95, "Si": 0.02, "Hf": 0.01, "La": 0.01, "Sc": 0.01}, "lowest_empty_state_shares": {"O": 0.37, "Si": 0.0, "Hf": 0.57, "La": 0.0, "Sc": 0.05}, "threshold_shift_V": 0.447, "largest_force_left_eV_per_angstrom": 0.095, "dopants": {"La": {"effective_coordination_number": 5.16, "oxygen_bond_angstrom": 2.437, "share_of_its_oxygens_on_Si": 0.55, "share_of_its_oxygens_on_Hf": 0.45}, "Sc": {"effective_coordination_number": 4.8, "oxygen_bond_angstrom": 2.062, "share_of_its_oxygens_on_Si": 0.29, "share_of_its_oxygens_on_Hf": 0.65}}, "Si_O_Si_bridges": 39, "oxygens_on_one_Si": 18, "O_O_bonds": 0}, "structure_from_the_learned_potentials": {"cell_angstrom": [10.5, 10.5, 29.0], "elements": "O O O O Si O Si O O O O O Si O O Si Si Si O Si Si O O O Si O Si O O Si O O O Si O O O O O Si Si O O Si O O O O O Si Si O O O O O O Si Si O Si O O O Si Si O O Si O O Si O O Hf Hf O O O O O O O O O Hf Hf O Hf O Hf Hf Hf Hf O O Hf O Hf O O O O O O O O Hf Hf O Hf Hf Hf O O O Hf O O O O O O Hf O Hf O O O O O O Hf Hf O O O Hf O O O O Hf Hf La O La O O O O La O O Sc O Sc O O O Sc La O Sc", "tags": "10110000110111101011100100001110110111110001000101110100000011100101001011211212112221121211122221221211121222221122222121121111121221211112221211111111111111111111", "positions_angstrom": [[2.661, 6.855, 10.663], [8.443, 6.073, 7.796], [2.618, 3.548, 10.904], [4.866, 10.074, 11.46], [9.724, 2.888, 8.278], [2.887, 0.908, 7.982], [4.263, 3.494, 6.95], [10.034, 6.24, 5.787], [1.254, 9.468, 9.648], [3.761, 1.457, 12.996], [4.219, 4.968, 6.283], [9.54, 6.718, 10.19], [2.568, 10.421, 9.277], [5.13, 7.601, 10.304], [0.58, 7.803, 12.098], [7.697, 0.242, 5.808], [1.647, 1.471, 15.207], [8.454, 5.959, 6.163], [1.725, 10.422, 14.507], [5.303, 5.253, 15.321], [3.996, 3.551, 10.126], [3.634, 6.554, 8.145], [2.22, 6.694, 5.981], [10.17, 3.58, 11.695], [1.938, 1.7, 6.896], [7.77, 4.581, 5.573], [6.352, 8.117, 6.067], [4.83, 7.526, 5.923], [8.009, 4.595, 10.265], [5.084, 9.211, 10.076], [7.808, 2.718, 12.038], [3.028, 2.708, 6.194], [8.934, 8.944, 9.067], [8.946, 5.51, 9.267], [8.655, 2.882, 7.09], [9.091, 2.188, 9.627], [1.84, 5.608, 12.915], [2.751, 0.754, 10.641], [1.605, 2.665, 14.153], [8.839, 3.254, 10.887], [7.491, 9.409, 8.451], [9.236, 10.458, 5.364], [0.541, 7.594, 7.881], [4.098, 1.086, 11.5], [6.641, 9.567, 5.335], [3.904, 3.24, 8.542], [10.012, 4.357, 8.912], [6.549, 9.764, 9.697], [6.643, 8.289, 7.65], [3.977, 6.504, 9.773], [7.934, 1.664, 13.305], [3.06, 7.982, 13.071], [7.672, 0.173, 7.442], [8.562, 8.414, 12.214], [0.144, 10.117, 7.649], [0.609, 8.67, 5.48], [5.844, 3.1, 6.779], [0.024, 8.908, 8.729], [0.727, 7.261, 6.281], [7.322, 1.73, 5.255], [9.552, 7.198, 11.768], [6.638, 5.029, 16.293], [4.63, 5.075, 10.171], [1.306, 0.767, 5.724], [0.179, 10.134, 6.018], [2.065, 7.001, 12.195], [0.671, 2.4, 7.697], [8.244, 2.572, 14.639], [3.73, 6.478, 6.547], [7.495, 7.1, 5.521], [3.849, 9.428, 9.082], [7.357, 3.101, 6.162], [9.327, 5.697, 15.783], [9.965, 2.073, 20.116], [7.349, 7.08, 23.316], [0.747, 3.793, 19.297], [5.195, 3.766, 14.585], [8.497, 1.83, 23.744], [2.092, 7.265, 18.179], [8.823, 3.581, 21.931], [4.145, 8.497, 16.541], [4.572, 6.624, 18.882], [3.246, 5.326, 23.742], [0.849, 3.577, 21.739], [0.81, 8.829, 23.697], [0.666, 0.312, 19.569], [8.099, 3.568, 19.872], [8.498, 8.828, 23.745], [3.598, 1.592, 18.282], [6.098, 3.582, 21.732], [3.268, 5.266, 17.991], [4.917, 1.788, 14.587], [2.924, 8.856, 14.84], [7.349, 3.58, 23.318], [3.252, 8.834, 23.741], [6.056, 8.831, 23.686], [4.688, 8.832, 22.211], [5.866, 6.343, 14.21], [9.94, 8.83, 22.222], [3.252, 1.83, 23.74], [1.212, 7.886, 15.365], [3.568, 3.58, 21.924], [2.38, 10.096, 18.834], [7.245, 7.499, 17.837], [10.332, 8.824, 20.058], [3.573, 7.081, 21.931], [2.112, 5.153, 19.818], [4.688, 1.832, 22.211], [7.352, 0.079, 23.318], [0.808, 1.832, 23.699], [9.94, 1.831, 22.223], [2.102, 3.579, 23.321], [6.244, 0.161, 19.582], [3.952, 5.63, 16.125], [8.821, 7.083, 21.926], [6.052, 5.331, 23.688], [2.102, 7.08, 23.322], [6.099, 7.079, 21.73], [0.851, 7.083, 21.738], [7.16, 5.299, 19.485], [3.572, 0.083, 21.924], [4.039, 3.484, 18.123], [1.788, 2.044, 19.066], [2.107, 0.08, 23.323], [4.928, 8.833, 20.069], [6.348, 7.166, 19.622], [4.679, 1.491, 20.026], [9.864, 7.067, 18.031], [3.139, 1.5, 16.065], [0.804, 5.334, 23.69], [9.941, 5.182, 20.145], [8.494, 5.333, 23.741], [4.686, 5.33, 22.213], [3.626, 8.571, 18.451], [6.056, 1.833, 23.685], [7.516, 8.885, 20.034], [9.077, 3.761, 18.139], [5.988, 9.745, 16.292], [7.28, 1.898, 19.339], [8.825, 0.08, 21.932], [0.85, 0.079, 21.742], [6.1, 0.079, 21.732], [8.817, 8.806, 18.513], [9.936, 5.333, 22.217], [6.32, 8.62, 13.152], [6.122, 1.209, 16.113], [7.954, 4.813, 14.034], [9.237, 6.025, 12.78], [0.303, 1.406, 16.095], [4.791, 9.853, 14.573], [4.897, 2.298, 10.74], [8.647, 1.705, 16.84], [7.5, 9.118, 15.067], [9.091, 0.565, 13.18], [0.546, 6.359, 16.464], [1.282, 4.699, 17.481], [0.744, 6.852, 19.644], [9.932, 10.443, 18.098], [7.419, 10.173, 17.798], [4.868, 10.387, 18.044], [8.143, 5.661, 17.402], [9.931, 9.294, 14.106], [6.44, 1.056, 13.408], [1.464, 3.718, 12.473]]}, "structure_after_r2SCAN": {"cell_angstrom": [10.5, 10.5, 29.0], "elements": "O O O O Si O Si O O O O O Si O O Si Si Si O Si Si O O O Si O Si O O Si O O O Si O O O O O Si Si O O Si O O O O O Si Si O O O O O O Si Si O Si O O O Si Si O O Si O O Si O O Hf Hf O O O O O O O O O Hf Hf O Hf O Hf Hf Hf Hf O O Hf O Hf O O O O O O O O Hf Hf O Hf Hf Hf O O O Hf O O O O O O Hf O Hf O O O O O O Hf Hf O O O Hf O O O O Hf Hf La O La O O O O La O O Sc O Sc O O O Sc La O Sc", "tags": "10110000110111101011100100001110110111110001000101110100000011100101001011211212112221121211122221221211121222221122222121121111121221211112221211111111111111111111", "positions_angstrom": [[2.586, 6.821, 10.617], [8.443, 6.073, 7.796], [2.549, 3.535, 10.861], [4.798, 10.058, 11.421], [9.724, 2.888, 8.278], [2.887, 0.908, 7.982], [4.263, 3.494, 6.95], [10.034, 6.24, 5.787], [1.247, 9.448, 9.654], [3.591, 1.402, 12.952], [4.219, 4.968, 6.283], [9.46, 6.677, 10.18], [2.546, 10.403, 9.247], [5.077, 7.597, 10.321], [0.481, 7.725, 12.067], [7.697, 0.242, 5.808], [1.458, 1.356, 15.139], [8.454, 5.959, 6.163], [1.552, 10.34, 14.387], [5.118, 5.13, 15.213], [3.949, 3.545, 10.128], [3.634, 6.554, 8.145], [2.22, 6.694, 5.981], [10.096, 3.475, 11.68], [1.938, 1.7, 6.896], [7.77, 4.581, 5.573], [6.352, 8.117, 6.067], [4.83, 7.526, 5.923], [7.959, 4.532, 10.213], [5.05, 9.204, 10.04], [7.697, 2.667, 11.974], [3.028, 2.708, 6.194], [8.931, 8.941, 9.068], [8.908, 5.472, 9.251], [8.655, 2.882, 7.09], [9.066, 2.152, 9.591], [1.755, 5.532, 12.854], [2.707, 0.753, 10.592], [1.468, 2.604, 14.154], [8.771, 3.19, 10.852], [7.491, 9.409, 8.451], [9.236, 10.458, 5.364], [0.541, 7.594, 7.881], [4.032, 1.067, 11.473], [6.641, 9.567, 5.335], [3.904, 3.24, 8.542], [10.012, 4.357, 8.912], [6.526, 9.75, 9.69], [6.643, 8.289, 7.65], [3.932, 6.488, 9.77], [7.761, 1.59, 13.224], [2.97, 7.897, 13.015], [7.672, 0.173, 7.442], [8.414, 8.25, 12.216], [0.144, 10.117, 7.649], [0.609, 8.67, 5.48], [5.844, 3.1, 6.779], [0.024, 8.908, 8.729], [0.727, 7.261, 6.281], [7.322, 1.73, 5.255], [9.462, 7.088, 11.762], [6.448, 4.916, 16.181], [4.585, 5.069, 10.203], [1.306, 0.767, 5.724], [0.179, 10.134, 6.018], [1.968, 6.928, 12.138], [0.671, 2.4, 7.697], [8.062, 2.474, 14.574], [3.73, 6.478, 6.547], [7.495, 7.1, 5.521], [3.831, 9.411, 9.034], [7.357, 3.101, 6.162], [9.15, 5.553, 15.693], [9.73, 1.868, 19.994], [7.111, 6.863, 23.201], [0.519, 3.593, 19.152], [5.014, 3.649, 14.487], [8.259, 1.614, 23.629], [1.863, 7.066, 18.056], [8.585, 3.365, 21.816], [3.928, 8.336, 16.431], [4.334, 6.422, 18.777], [3.008, 5.11, 23.626], [0.611, 3.361, 21.623], [0.572, 8.613, 23.582], [0.44, 0.11, 19.448], [7.864, 3.37, 19.764], [8.26, 8.612, 23.629], [3.372, 1.404, 18.19], [5.859, 3.366, 21.616], [3.055, 5.066, 17.871], [4.754, 1.68, 14.53], [2.736, 8.774, 14.754], [7.111, 3.364, 23.202], [3.014, 8.617, 23.625], [5.818, 8.615, 23.57], [4.45, 8.616, 22.096], [5.674, 6.227, 14.103], [9.702, 8.614, 22.107], [3.013, 1.614, 23.625], [1.026, 7.8, 15.277], [3.33, 3.364, 21.808], [2.152, 9.889, 18.744], [7.026, 7.313, 17.746], [10.09, 8.618, 19.958], [3.335, 6.864, 21.816], [1.878, 4.949, 19.696], [4.45, 1.616, 22.096], [7.114, -0.138, 23.202], [0.569, 1.615, 23.584], [9.702, 1.615, 22.108], [1.864, 3.362, 23.206], [6.015, -0.041, 19.482], [3.76, 5.472, 16.025], [8.583, 6.867, 21.811], [5.814, 5.115, 23.573], [1.864, 6.864, 23.207], [5.861, 6.862, 21.614], [0.613, 6.867, 21.622], [6.94, 5.11, 19.393], [3.334, -0.134, 21.809], [3.831, 3.296, 18.049], [1.554, 1.842, 18.946], [1.868, -0.137, 23.208], [4.692, 8.63, 19.956], [6.117, 6.961, 19.506], [4.448, 1.288, 19.938], [9.647, 6.881, 17.928], [2.933, 1.328, 16.019], [0.566, 5.118, 23.574], [9.71, 4.969, 20.028], [8.256, 5.116, 23.626], [4.447, 5.113, 22.098], [3.397, 8.374, 18.332], [5.818, 1.617, 23.569], [7.289, 8.677, 19.954], [8.831, 3.567, 18.024], [5.786, 9.587, 16.204], [7.039, 1.701, 19.257], [8.586, -0.136, 21.816], [0.612, -0.137, 21.627], [5.861, -0.137, 21.616], [8.588, 8.61, 18.43], [9.698, 5.117, 22.102], [6.117, 8.46, 13.07], [5.944, 1.057, 16.061], [7.798, 4.711, 13.924], [9.194, 5.873, 12.734], [0.092, 1.241, 15.993], [4.62, 9.75, 14.495], [4.843, 2.302, 10.77], [8.417, 1.525, 16.75], [7.315, 8.991, 15.004], [8.888, 0.473, 13.077], [0.374, 6.225, 16.344], [1.06, 4.524, 17.361], [0.512, 6.642, 19.522], [9.73, 10.213, 17.972], [7.197, 9.982, 17.732], [4.645, 10.201, 17.946], [7.966, 5.483, 17.303], [9.767, 9.231, 14.024], [6.258, 1.01, 13.329], [1.394, 3.633, 12.44]]}, "run_times": ["melt and quench of 2 cells with the learned potential PET-MAD, 64 runs (164 atoms): 2,180 to 5,998 s each on 4 vCPUs (AMD EPYC, Intel Xeon).", "r²SCAN relaxation, 128 runs (164 atoms): 141 to 934 s each on 16 vCPUs (AMD EPYC, Intel Xeon).", "HSE06 single point, 4 runs (164 atoms): 595 to 769 s each on 16 vCPUs (AMD EPYC, Intel Xeon)."]}